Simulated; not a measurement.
{"formula": "KBiGeS4", "space_group": "P2_1/c", "property": "Bader charges", "method": {"name": "r²SCAN+rVV10, with Bader's analysis of the density", "program": "our DFT code", "known_error": "In our tests on over 100 crystals, our DFT code's and VASP's mean charges of an element differed by 0.01 e in the median, and by about 0.3 e at most, in perchlorates, where our DFT code's match a calculation with all the electrons."}, "notes": ["Sites are numbered by element in the order of the structure's list, and are given only where an element's atoms differ by 0.05 e or more.", "A Bader charge is not an oxidation state: in a salt it's usually smaller, and in an alloy it also counts how the atoms share the space.", "Our own script averages the atoms' charges, and gives any maximum of the density on a bond between two like atoms of a non-metal or metalloid to those atoms.", "The values leave out spin–orbit coupling.", "The remaining notes are on the crystal's structure and ground state.", "Without spin–orbit coupling, the gap in r²SCAN+rVV10 of a compound of Pb, Bi or Po can be far wider than the real one, as it is in PbTe and Bi₂Te₃.", "With spin–orbit coupling a gap in r²SCAN+rVV10 is usually too narrow, so it needn't be nearer the real one than the gap without."], "structure": {"cell": {"a": 6.587, "b": 6.751, "c": 17.085, "beta": 107.78}, "sites": [["K", "4e", 0.2266, 0.2486, 0.4655], ["Bi", "4e", 0.2627, 0.2012, 0.2184], ["Ge", "4e", 0.2906, 0.7335, 0.8448], ["S", "4e", 0.08, 0.7487, 0.4226], ["S", "4e", 0.0873, 0.6775, 0.7156], ["S", "4e", 0.4788, 0.5108, 0.1303], ["S", "4e", 0.5043, 0.0011, 0.1394]], "relaxed_in": "r²SCAN+rVV10", "starting_structure": "a measured one from the Crystallography Open Database"}, "values": {"mean_charges_e": {"K": 0.85, "Bi": 1.42, "Ge": 1.41, "S": -0.92}, "charges_of_unlike_sites_e": {"S1": -0.95, "S2": -0.91, "S3": -0.92, "S4": -0.9}, "mean_basin_volumes_Å3": {"K": 21.6, "Bi": 22.1, "Ge": 12.3, "S": 31.2}}, "ground_state": {"method": "r²SCAN+rVV10", "program": "our DFT code", "energy_above_hull_meV_per_atom": 0, "magnetic_order": "none"}, "run_times": {"this_property": ["Our DFT code, r²SCAN+rVV10 single point with Bader charges (28 atoms, 60 k-points): 23 s on 16 vCPUs (AMD EPYC)."]}}